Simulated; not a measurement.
{"formula": "Ag3Au6Ge", "space_group": "P2_1/m", "property": "Bader charges", "method": {"name": "r²SCAN, with Bader's analysis of the density", "program": "our DFT code", "known_error": "In our tests on over 100 crystals, our DFT code's and VASP's mean charges of an element differed by 0.01 e in the median, and by about 0.3 e at most, in perchlorates, where our DFT code's match a calculation with all the electrons."}, "notes": ["Sites are numbered by element in the order of the structure's list, and are given only where an element's atoms differ by 0.05 e or more.", "A Bader charge is not an oxidation state: in a salt it's usually smaller, and in an alloy it also counts how the atoms share the space.", "Our own script averages the atoms' charges, and gives any maximum of the density on a bond between two like atoms of a non-metal or metalloid to those atoms.", "Electrons between the atoms, as in an electride, count as an atom's unless the density has a maximum there.", "The values leave out spin–orbit coupling."], "values": {"mean_charges_e": {"Ag": 0.25, "Au": -0.19, "Ge": 0.41}, "charges_of_unlike_sites_e": {"Ag1": 0.22, "Ag2": 0.28, "Ag3": 0.24, "Au1": -0.23, "Au2": -0.26, "Au3": -0.21, "Au4": -0.11, "Au5": -0.17, "Au6": -0.18}, "mean_basin_volumes_Å3": {"Ag": 15.6, "Au": 18.8, "Ge": 15.6}}, "structure": {"cell": {"a": 7.691, "b": 4.801, "c": 10.019, "beta": 108.83}, "sites": [["Ag", "2e", 0.0981, 0.25, 0.232], ["Ag", "2e", 0.2989, 0.25, 0.033], ["Ag", "2e", 0.695, 0.25, 0.6317], ["Au", "2e", 0.0944, 0.25, 0.7307], ["Au", "2e", 0.2856, 0.25, 0.5306], ["Au", "2e", 0.4943, 0.25, 0.3346], ["Au", "2e", 0.5019, 0.25, 0.8337], ["Au", "2e", 0.6988, 0.25, 0.1322], ["Au", "2e", 0.9, 0.25, 0.932], ["Ge", "2e", 0.8751, 0.25, 0.4197]], "relaxed_in": "r²SCAN", "starting_structure": "a calculated one from the Alexandria database"}, "ground_state": {"method": "r²SCAN", "program": "our DFT code", "energy_above_hull_meV_per_atom": 58, "magnetic_order": "none"}, "run_times": {"this_property": ["Our DFT code, r²SCAN single point with Bader charges (20 atoms, 240 k-points): 58 s on 16 vCPUs (Intel Xeon)."]}}